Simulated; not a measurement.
{"formula": "EuScSi2O7", "space_group": "C2", "property": "electric field gradients and quadrupole couplings", "method": {"name": "r²SCAN", "program": "dft", "known_error": "In our tests on 74 crystals, none a known magnet or with a U, 83 quadrupole couplings lay typically 10% from the measured ones, but small ones can be far off, and in four salts with nearly degenerate d orbitals Fe's Mössbauer splittings were mostly 1.6 to 3 times too large."}, "notes": ["The gradients are for atoms at rest. Vzz is the tensor's principal value of largest size. A coupling is the size of eQVzz/h, for the isotope's tabulated quadrupole moment Q (Stone, IAEA, INDC(NDS)-0833, 2021). A site's number counts its element's sites in the structure's order.", "Spin–orbit coupling is left out, which can move the gradients at and beside Eu. In our tests it moved some heavy elements' by next to nothing, and Bi's in Bi₂Se₃ by over half.", "The gradients are those of the magnetic state, whose order, uneven filling of the orbitals or slight distortion can give a site a gradient or an asymmetry that the structure's symmetry forbids. Where it makes a site's atoms differ, the largest is given. An NQR line leaves out the hyperfine field of that order, which would split it.", "The remaining notes are on the crystal's structure and ground state.", "r²SCAN puts Eu's filled 4f levels too high, which narrows the gap of a compound of divalent Eu or closes it, and its volume can be 5% too small. It also binds trivalent Eu too weakly, by about 0.6 eV for each Eu atom beyond its usual error, in our test against measurement.", "Beside the open 4f shell of trivalent Ce, Eu or Yb, the gap in r²SCAN usually opens at the 4f levels, and was 4 to 8 times too narrow in our tests on five oxides.", "r²SCAN can choose the wrong magnetic order, or give one to a crystal that really has none."], "caution": "Some of these results are doubtful; see the notes after them.", "structure": {"cell": {"a": 6.797, "b": 8.773, "c": 4.661, "beta": 101.4}, "sites": [["Eu", "2a", 0, 0, 0], ["Sc", "2a", 0, 0.6098, 0], ["Si", "4c", 0.2166, 0.2927, 0.4148], ["O", "2b", 0, 0.2475, 0.5], ["O", "4c", 0.1209, 0.7967, 0.28], ["O", "4c", 0.2058, 0.4515, 0.2315], ["O", "4c", 0.2394, 0.6503, 0.788]], "relaxed_in": "r²SCAN", "starting_structure": "a calculated one from the Alexandria database"}, "values": {"sites": {"Eu": {"Vzz_1e21_V_per_m2": null}, "Sc": {"Vzz_1e21_V_per_m2": -2.77, "asymmetry": 0.83, "Vzz_axis": "along a", "isotope": "45Sc", "quadrupole_coupling_size_MHz": 14.7, "highest_NQR_line_MHz": 2.93}, "Si": {"Vzz_1e21_V_per_m2": 2.25, "asymmetry": 0.48}, "O1": {"Vzz_1e21_V_per_m2": 8.17, "asymmetry": 0.28, "isotope": "17O", "quadrupole_coupling_size_MHz": 5.06, "highest_NQR_line_MHz": 1.49}, "O2": {"Vzz_1e21_V_per_m2": 5.32, "asymmetry": 0.64, "isotope": "17O", "quadrupole_coupling_size_MHz": 3.29, "highest_NQR_line_MHz": 0.926}, "O3": {"Vzz_1e21_V_per_m2": 5.09, "asymmetry": 0.55, "isotope": "17O", "quadrupole_coupling_size_MHz": 3.15, "highest_NQR_line_MHz": 0.897}, "O4": {"Vzz_1e21_V_per_m2": 4.68, "asymmetry": 0.39, "isotope": "17O", "quadrupole_coupling_size_MHz": 2.89, "highest_NQR_line_MHz": 0.844}}}, "ground_state": {"method": "r²SCAN", "program": "dft", "energy_above_hull_meV_per_atom": 8, "magnetic_order": "ferromagnetic", "kind_of_order_is_decided_in_this_method": false}, "notes_on_the_results": {"notes": ["In 10²¹ V/m², Vzz comes out as +24.3 (asymmetry 0.59) at Eu. That isn't given as a value, since the f shell isn't half full, and this calculation can't be relied on for which of its orbitals are filled.", "Where the asymmetry is near 1, Vzz's sign and axis say little.", "The remaining notes are on the crystal's structure and ground state.", "Its Eu has a moment of about 6 μB, which marks it as trivalent, or nearly so. The real trivalent ion has no moment in its ground state, since its orbital moment, which is left out here, cancels its spin. r²SCAN also puts its one empty majority-spin 4f level at or just above the Fermi level, which closes any real gap or makes it far too narrow.", "The magnetic order is undecided, since the lowest states are too close to rank with confidence."]}, "run_times": {"this_property": ["r²SCAN single point with electric field gradients (11 atoms, 288 k-points, spin-polarised): 55 s on 16 vCPUs (Intel Xeon)."]}}